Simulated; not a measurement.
{"formula": "C24H38Br2NiO2P2", "space_group": "P-1", "property": "orbital make-up of the electronic states", "method": {"name": "r²SCAN+rVV10, with Löwdin's projections of the states", "program": "our DFT code", "known_error": "In our tests on 61 crystals, our DFT code and VASP agreed within 0.05 eV on a centre and 1 point on a share nine times in ten, but another choice of orbitals often changes a share by 10 to 60% of itself, and typically moves a centre by 0.1 eV, or by 0.3 for an early metal's d and 0.7 for a metal's p."}, "notes": ["Our DFT code projects the states on free atoms' orbitals, made orthogonal by Löwdin's method, and our own script averages over energy, so counts and shares are approximate.", "A shell's centre is the mean energy of the middle 80% of its filled states, over all its element's atoms, and its marks are the means around their 10% and 90% points. Its count includes its share of the bonds, so a formally empty shell has one too.", "What a shell has below the lowest energy that is counted, as in the 2s bands of N, O and F, is left out, so its count can be short.", "Energies are from the valence-band top, and states are counted down to −12 eV. A shell may have gaps between its marks, so its centre is a mean and needn't be a level. Weight in a distant band can pull a mark far out, and the centre too.", "The shares of the highest filled and the lowest empty state are means over any states that are degenerate with them. Those within 0.3 eV can differ, since a flatter band nearby can outweigh that state.", "The rest of the states lies in shells that aren't named, such as most elements' outer s, or in no orbital, as between the atoms. Most metals' empty p shells aren't projected on, so their neighbours' counts and shares take in part of that weight.", "These states are calculated without spin–orbit coupling, which would split Br 4p."], "caution": "The crystal's structure or ground state is in some doubt; see the notes after the results.", "values": {"filled_shells": {"Ni 3d": {"electrons_per_atom": 8.8, "centre_eV": -0.96, "lower_mark_eV": -3.1, "upper_mark_eV": 0.0}, "H 1s": {"electrons_per_atom": 0.7, "centre_eV": -5.42, "lower_mark_eV": -9.5, "upper_mark_eV": -3.3}, "C 2p": {"electrons_per_atom": 3.0, "centre_eV": -5.1, "lower_mark_eV": -8.8, "upper_mark_eV": -2.0}, "P 3p": {"electrons_per_atom": 2.4, "centre_eV": -4.77, "lower_mark_eV": -9.2, "upper_mark_eV": -1.4}, "O 2p": {"electrons_per_atom": 4.3, "centre_eV": -5.17, "lower_mark_eV": -8.9, "upper_mark_eV": -1.7}, "Br 4p": {"electrons_per_atom": 5.5, "centre_eV": -2.17, "lower_mark_eV": -4.0, "upper_mark_eV": -0.5}}, "shares_within_0.3_eV_of_the_valence_band_top_percent": {"Ni 3d": 81, "Br 4p": 13, "C 2p": 1, "the rest": 4}, "shares_within_0.3_eV_of_the_conduction_band_bottom_percent": {"Ni 3d": 41, "Br 4p": 25, "P 3p": 12, "C 2p": 4, "O 2p": 3, "H 1s": 3, "the rest": 13}, "shares_of_the_highest_filled_state_percent": {"Ni 3d": 73, "Br 4p": 25, "C 2p": 1, "the rest": 1}, "shares_of_the_lowest_empty_state_percent": {"Ni 3d": 43, "Br 4p": 25, "P 3p": 11, "C 2p": 3, "H 1s": 3, "O 2p": 2, "the rest": 13}}, "structure": {"cell": {"a": 8.089, "b": 8.588, "c": 10.797, "alpha": 108.75, "beta": 94.29, "gamma": 114.22}, "sites": [["Ni", "1a", 0, 0, 0], ["H", "2i", -0.0081, 0.852, 0.3406], ["H", "2i", 0.0941, 0.4135, 0.8826], ["H", "2i", 0.1099, 0.7222, 0.0785], ["H", "2i", 0.1263, 0.6538, 0.215], ["H", "2i", 0.1171, 0.7407, 0.4567], ["H", "2i", 0.1952, 0.7659, 0.8602], ["H", "2i", 0.2627, 0.159, 0.3881], ["H", "2i", 0.2789, 0.5452, 0.3965], ["H", "2i", 0.2774, 0.2244, 0.6405], ["H", "2i", 0.3211, 0.0643, 0.2379], ["H", "2i", 0.336, 0.9864, 0.3695], ["H", "2i", 0.341, 0.3444, 0.8966], ["H", "2i", 0.3632, 0.5763, 0.8015], ["H", "2i", 0.3823, 0.0811, 0.6446], ["H", "2i", 0.4058, 0.4669, 0.5714], ["H", "2i", 0.386, 0.6908, 0.0517], ["H", "2i", 0.441, 0.1669, 1.0096], ["H", "2i", 0.4961, 0.0673, 0.8576], ["H", "2i", 0.5151, 0.3243, 0.7207], ["C", "2i", 0.0474, 0.6996, 0.1613], ["C", "2i", 0.0541, 0.8776, 0.2578], ["C", "2i", 0.1507, 0.7665, 0.6616], ["C", "2i", 0.1747, 0.7058, 0.5315], ["C", "2i", 0.2168, 0.7197, 0.7596], ["C", "2i", 0.255, 0.0316, 0.317], ["C", "2i", 0.2655, 0.5972, 0.4989], ["C", "2i", 0.3087, 0.6116, 0.7256], ["C", "2i", 0.3347, 0.2108, 0.8381], ["C", "2i", 0.3334, 0.5503, 0.5961], ["C", "2i", 0.3777, 0.2088, 0.7023], ["C", "2i", 0.479, 0.1859, 0.9188], ["P", "2i", 0.0909, 0.0444, 0.8204], ["O", "2i", 0.0523, 0.8671, 0.6834], ["Br", "2i", 0.1982, 0.3065, 0.1273]], "relaxed_in": "r²SCAN+rVV10", "starting_structure": "a measured one from the Crystallography Open Database"}, "ground_state": {"method": "r²SCAN+rVV10", "program": "our DFT code", "energy_above_hull_meV_per_atom": 111, "magnetic_order": "none"}, "notes_on_the_results": {"notes": ["The remaining notes are on the crystal's structure and ground state.", "Its volume ends 5% smaller than in the measured structure from which it began. The calculation leaves out thermal and zero-point expansion.", "In our tests on crystals of molecules, so narrow a gap in r²SCAN+rVV10 was typically 40 to 50% narrower than HSE06's."]}, "run_times": {"this_property": ["Our DFT code, r²SCAN+rVV10 single point with density of states (69 atoms, 48 k-points, 384-point k-mesh for the density of states): 5.8 min on 16 vCPUs (Intel Xeon)."]}}